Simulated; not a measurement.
{"formula": "Rb2ZnNiF6", "space_group": "Fm-3m", "property": "magnetic ground state among collinear orders", "method": {"name": "r²SCAN+U (U = 2.4 eV on Ni)", "program": "dft", "known_error": "On oxides and halides with a U in our tests, it told rightly whether a magnet has a net moment or is an antiferromagnet in 158 of 184, missed measured ordered moments by 0.3 μB on average, and gave an order to 10 of 11 that really have none. Its competing phases and elements may have used any of our builds. Put on one zero, their energies agreed within 0.13 meV per atom in nine of ten, but about one magnetic run in fifty ended in another state."}, "notes": ["The moments are spins alone, and a site's is that within a sphere whose radius is about 0.4 of its atom's shortest bond.", "In our tests on five chlorides and bromides, the gap in r²SCAN with a U was up to 1.5 eV too narrow. We have tested no fluoride, whose gap may be several eV too narrow."], "caution": "Some of these results are doubtful; see the notes after them.", "values": {"magnetic_order": "antiferromagnetic", "kind_of_order_is_decided_in_this_method": true, "net_moment_μB_per_formula_unit": 0.0, "site_moments_μB": {"Ni": [1.76, -1.76]}, "list_of_orders": [{"order": "the ground state's order (spins opposed in 2/3 of the Ni–Ni pairs at 5.78 Å)", "energy_meV_per_magnetic_atom": -3.2}, {"order": "spins opposed in half of the Ni–Ni pairs at 5.78 Å", "energy_meV_per_magnetic_atom": -2.3}, {"order": "parallel spins", "energy_meV_per_magnetic_atom": 0}, {"order": "no moments", "energy_meV_per_magnetic_atom": 2895}]}, "structure": {"cell": {"a": 8.18}, "sites": [["Rb", "8c", 0.25, 0.25, 0.25], ["Zn", "4a", 0, 0, 0], ["Ni", "4b", 0.5, 0.5, 0.5], ["F", "24e", 0.251, 0, 0]], "relaxed_in": "r²SCAN+U (U = 2.4 eV on Ni)", "starting_structure": "a calculated one from the Alexandria database"}, "ground_state": {"method": "r²SCAN+U", "program": "dft", "energy_above_hull_meV_per_atom": 2}, "notes_on_the_results": {"notes": ["By their coarse meshes of k-points, the list's energies can be several meV off.", "Spins are opposed in 2/3 of the Ni–Ni pairs at 5.78 Å and in none at 8.18 Å. The spins form alternating (100) layers, 4.1 Å apart.", "This is the lowest state found from four collinear starts. The list's distances and energies, per Ni, are from rougher runs with fewer k-points, on the structure relaxed from parallel spins. With the full k-points, and relaxed only where that promised a gain, this state lies 3.2 meV per Ni below parallel spins. Relaxing this order promised next to no gain, so its structure is the one to which the parallel start relaxed. In rougher runs, whose k-points may differ, another magnetic order lies only 0.9 meV per Ni above the one that is given, and has a gap in r²SCAN+U that is about 0.4 eV wider. In the list, the state at +2895 is a metal."]}}